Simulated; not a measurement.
{"formula": "MgHfPt2", "space_group": "P4/mmm", "property": "optical response and colour of a metal", "method": {"name": "r²SCAN", "program": "dft", "known_error": "In our tests on 21 metals, its reflectance near 633 nm missed the measured one by 4 percentage points in the median, but by 19 to 28 in copper, TiN and AuAl₂, and in an earlier test by 38 in VN."}, "notes": ["The spectrum is that of independent particles, without local fields or spin–orbit coupling. The free electrons' damping isn't calculated, but taken as 0.1 eV. The transitions between bands are smeared by 0.1 eV, and their lifetimes, which would smooth peaks and dips, are left out.", "A reflectance is a flat surface's at normal incidence, and the colour is that of its mirror reflection in daylight. They and ε are means over polarisations. The film is free-standing and has that mean ε, and the sunlight is AM1.5G. The sphere is far smaller than the wavelength, and a value for a range is a mean over photon energy.", "The lowest plasmon is taken as the first energy at which ε₁ rises through zero with an ε₂ under 2, or under 5 if that zero is sharp. The strongest peak of energy loss can lie far higher. Over 8 eV ε₁ often grazes zero, so the plasmon can be many eV wide, and another zero could have counted. Its energy hasn't been tested against measurement."], "caution": "The crystal's structure or ground state is in some doubt; see the notes after the results.", "structure": {"cell": {"a": 3.271, "c": 6.469}, "sites": [["Mg", "1a", 0, 0, 0], ["Hf", "1b", 0, 0, 0.5], ["Pt", "2h", 0.5, 0.5, 0.256]], "relaxed_in": "r²SCAN", "starting_structure": "a guess, made by putting other elements into a known structure and scaling its cell"}, "values": {"unscreened_plasma_energy_of_free_electrons_eV": 6.66, "least_unscreened_plasma_energy_over_polarisations_eV": 6.43, "polarisation_of_plasmon_and_onset": "none, as they are those of the mean ε", "lowest_plasmon_eV": 12.7, "interband_onset_eV": null, "reflectance_percent": {"450 nm": 39, "550 nm": 50, "633 nm": 60, "650 nm": 61}, "permittivity_at_633_nm": {"ε1": -5.2, "ε2": 10}, "interband_ε2": {"0.5 eV": 63, "0.75 eV": 27, "1 eV": 15, "1.25 eV": 12, "1.5 eV": 11, "2 eV": 9.4, "3 eV": 7.4, "5 eV": 9.9}, "plasmonic_quality_−ε1/ε2_at_633_nm": 0.51, "colour_CIELAB": {"L*": 78, "a*": 1, "b*": 14, "C*": 14}, "sunlight_absorbed_by_an_opaque_piece_percent": 35, "daylight_through_a_10_nm_film_percent": 40, "width_of_hyperbolic_range_eV": 0.0, "absorption_of_a_small_sphere_in_water_um2_per_um3": {"400 to 700 nm": 27, "700 to 1350 nm": 5.6}, "mean_interband_ε2_from_800_to_2500_nm": 22}, "ground_state": {"method": "r²SCAN", "program": "dft", "energy_above_hull_meV_per_atom": 43, "magnetic_order": "none"}, "notes_on_the_results": {"notes": ["The free electrons' plasma energy is 6.66 eV (6.4 across c and 7.1 along c). The mean ε₁ first rises through zero at 2.82 eV, but with an ε₂ of 7.3 that is too damped to count as a plasmon. The lowest zero that is sharp, or has little loss, is the plasmon at 12.70 eV.", "Up to 8 eV, the mean ε₂ of the transitions between bands has a local peak of 11 at 5.6 eV. It is already over 1 at 0.3 eV, the lowest energy that is looked at, so no onset is given. A clear window, in which it stays under 1 just above the plasmon, is looked for only where the plasmon lies under 5 eV.", "At 633 nm, by axis, ε is −2.7 + 13i across c and −10 + 4.8i along c. Depending on the polarisation, it reflects 51% across c and 79% along c, a contrast of 28 points.", "Between 0.5 and 5 eV, a small sphere of it in water absorbs with its most prominent peak at 2.72 eV, where its cross-section for each volume is 35 μm² per μm³ and ε is −0.37 + 4.7i for the polarisation that absorbs most. The sphere's plasmon needs ε₁ near −3.5 and a small ε₂.", "From 5.11 eV to 5.66 eV, ε₁ is negative for one polarisation and positive for another, and that is the widest of several such stretches. But to count as hyperbolic it has to be larger in size than ε₂ in both, and no such range is 0.05 eV wide. Within that stretch it comes nearest at 5.60 eV, where ε is −0.90 + 8.9i across c and 2.0 + 16i along c.", "The remaining notes are on the crystal's structure and ground state.", "The crystal's relaxation moved far from the starting structure.", "Another structure of this formula, one from the Materials Project in space group Fm-3m, lies 33 meV per atom below the crystal."]}, "run_times": {"this_property": ["r²SCAN single point with independent-particle optics (4 atoms, 968 k-points, 484-point k-mesh for the optics, 75 bands, k·p interpolation between the k-points): 43 s on 4 vCPUs (Intel Xeon)."]}}